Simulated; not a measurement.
{"formula": "AgCuVO4", "space_group": "Pnma", "property": "Bader charges", "method": {"name": "r²SCAN+U (U = 3 eV on Cu and 1 eV on V), with Bader's analysis of the density", "program": "our DFT code", "known_error": "In our tests on over 100 crystals, our DFT code's and VASP's mean charges of an element differed by 0.01 e in the median, and by about 0.3 e at most, in perchlorates, where our DFT code's match a calculation with all the electrons."}, "notes": ["Sites are numbered by element in the order of the structure's list, and are given only where an element's atoms differ by 0.05 e or more.", "A Bader charge is not an oxidation state: in a salt it's usually smaller, and in an alloy it also counts how the atoms share the space.", "Our own script averages the atoms' charges, and gives any maximum of the density on a bond between two like atoms of a non-metal or metalloid to those atoms.", "The remaining notes are on the crystal's structure and ground state.", "In our tests on ten oxides and oxychlorides of divalent Cu, the gap in r²SCAN with a U missed measured ones by 0.4 eV on average, and was from 1.0 too narrow to 0.4 too wide.", "r²SCAN+U can choose the wrong magnetic order, or give one to a crystal that really has none.", "Where Cu is beyond divalent, the gap and the moments can be false: r²SCAN with a U gave both to LaCuO₃, whose films are paramagnetic metals (Wang et al., arXiv:2504.07369, 2025)."], "values": {"mean_charges_e": {"Ag": 0.71, "Cu": 1.3, "V": 2.25, "O": -1.06}, "charges_of_unlike_sites_e": {"O1": -1.11, "O2": -1.03, "O3": -1.06}, "mean_basin_volumes_Å3": {"Ag": 17.0, "Cu": 9.7, "V": 7.1, "O": 12.5}}, "structure": {"cell": {"a": 9.201, "b": 6.768, "c": 5.379}, "sites": [["Ag", "4c", 0.1388, 0.25, 0.482], ["Cu", "4a", 0, 0, 0], ["V", "4c", 0.311, 0.25, 0.9404], ["O", "4c", 0.1155, 0.25, 0.9232], ["O", "4c", 0.3716, 0.25, 0.2352], ["O", "8d", 0.1236, 0.5487, 0.2831]], "relaxed_in": "r²SCAN+U (U = 3 eV on Cu and 1 eV on V)", "starting_structure": "a calculated one from the Materials Project"}, "ground_state": {"method": "r²SCAN+U", "program": "our DFT code", "energy_above_hull_meV_per_atom": 8, "magnetic_order": "antiferromagnetic"}, "run_times": {"this_property": ["Our DFT code, r²SCAN+U single point with Bader charges (28 atoms, 120 k-points, spin-polarised): 75 s on 16 vCPUs (AMD EPYC)."]}}